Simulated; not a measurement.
{"subject": "Diffusion of one Hf adatom on TiN(111), with a full layer of O in the places of the next N", "series": ["Adatoms on TiN(111), with a full layer of O in the places of the next N, in which the adatom changes"], "substrate": "The cell has Ti₄₈N₃₆O₂₄ and one adatom, in 10.35 × 10.35 Å at 120°, and is 24.7 Å high. The slab was cut from the bulk crystal, with 7 atomic layers, of which 4 are Ti. The lowest 3 are held at the bulk's places. A held layer of O covers its back. Its lattice constants are r²SCAN+rVV10's. The full, ordered layer is an idealised ending. The clean slab was relaxed in each semilocal method, also from one random shake, which found nothing lower by over 0.02 eV.", "method": {"r²SCAN+rVV10": "Plane-wave PAW in the DFT code, with a cutoff of 570 eV (the middle of a smooth one), 3 × 3 k-points centred on Γ, Gaussian smearing of 0.15 eV extrapolated to zero, and a dipole correction. Spin is collinear, with a free moment. Each site and saddle is converged to 0.03 eV/Å on DFT's own forces, and each saddle's DFT curvature along its path is negative or nearly zero, unless a doubt says otherwise. Forces had an SCF tolerance of 1e-6 eV an atom, which is looser than the default. Each energy had the default, and the program's search for lower electronic states.", "rev-vdW-DF2": "Converged in the same way in the same cell, with a cutoff of 510 eV. Its points began at r²SCAN+rVV10's, and it had no search of its own for other sites or paths.", "RPBE": "Converged in the same way in the same cell, with a cutoff of 510 eV. Its points began at r²SCAN+rVV10's, and it had no search of its own for other sites or paths.", "search": "The learned potential PET-MAD-S v1.6.0, corrected to this case's 14 r²SCAN+rVV10 points, proposed the structures. From 6 unlike places it found 2 sites and traced 2 paths between sites. Exchange with the surface's atoms isn't covered. Every energy here is DFT's, but which sites a saddle joins, and the stability of each point in other directions, rest on that corrected potential.", "left_out": "The energies have no zero-point or thermal part, and no spin–orbit coupling. The cell is neutral, and the surface has no defects but those named."}, "known_errors": ["Against 87 measured barriers on flat faces, mostly of metals, r²SCAN+rVV10's median error is 26% (0.08 eV), more often too high than too low, which misses our mark of 20%. Between cases that share an adatom or a substrate and differ by over 0.1 eV, it has the right order in 169 of 186 pairs, with a mean error of 47% of the mean difference. The measurements have errors too, and those of different laboratories sometimes differ severalfold. Only 9 of them aren't on metals (Ge(001), Si(001), TiO2(110), graphene), and there the median error is 31% (0.09 eV), or 26% in PBEsol.", "Against 26 measured adsorption energies of metal atoms, nearly all on metals, r²SCAN+rVV10's median error is 26% (0.53 eV; always guessing the measured median gives 15%), and it binds too strongly in 21. That misses our mark of 10%.", "A harder search from other starts, begun on another potential, was made for 19 random cases of this sort (4 slower ones, on the less symmetric faces above all, had not ended, and may do worse). It changed 1 of 18 barriers by over 0.03 eV (+0.12 eV), and 3 more had a value in only one of the searches. Rearranged structures are only met by chance, and it met one over 0.1 eV below the usual search's lowest in 4 of those cases. In one its lowest site was 0.1 eV (3%) lower.", "Thicker or wider slabs of this sort weren't tried with an adatom."], "meanings": "An adsorption energy is from the clean slab and the free atom, and is negative where the atom binds. A barrier for hopping is the highest saddle on the lowest route that was found from the adatom's lowest site to a copy of it, less that site's energy. A structure counts as rearranged, and not as a site, if an atom of the slab has left its place, or if the adatom lies over 2 Å below where it would touch the slab from above (by covalent radii).", "energies_eV": {"barrier for hopping, in the easiest direction": {"r²SCAN+rVV10": 1.225, "rev-vdW-DF2": 1.163, "RPBE": 1.148}, "adsorption energy": {"r²SCAN+rVV10": -6.502, "rev-vdW-DF2": -6.564, "RPBE": -5.748}}, "agreement_between_methods": ["The barrier for hopping spans 0.077 eV among these 3 methods, or 7% of their mean size.", "The adsorption energy spans 0.816 eV among these 3 methods, or 13% of their mean size.", "They agree on the sign of each energy that more than one of them gives."], "rates_per_second": {"about": "At 25, 100, 250 and 400 °C, for crossing one copy of that saddle from the site that its barrier counts from, by transition-state theory with no tunnelling or recrossing. The prefactors haven't been checked against measurements, and an error of 0.1 eV in a barrier changes a rate 49-fold at 25 °C and 5.6-fold at 400 °C.", "hopping, in the easiest direction": {"prefactor": "6.2e12, 7.8e12, 1.1e13, 1.4e13 (assumed to be kT/h, so these rates may be tenfold off or more)", "r²SCAN+rVV10": "1.2e-8, 2.2e-4, 1.7e1, 9.5e3", "rev-vdW-DF2": "1.4e-7, 1.5e-3, 6.8e1, 2.8e4", "RPBE": "2.4e-7, 2.4e-3, 9.5e1, 3.6e4", "fastest_over_slowest": "20, 11, 5.5, 3.8"}}, "routes_in_r²SCAN+rVV10": {"barrier for hopping, in the easiest direction": "Routes of this height span the whole plane. On the corrected potential one of them has 2 moves, of 1.7 and 1.7 Å, and advances by (2.6, -1.5) Å."}, "sites_and_saddles_in_r²SCAN+rVV10": {"lowest site": {"nearest_neighbours_A": "3 O at 1.96, 3 Ti at 2.91", "height_over_the_clean_slab's_outermost_atom_A": 1.22, "most_displaced_atom_of_the_slab": "O, by 0.25 Å", "adatom's_Bader_charge_e": 1.9, "adatom's_Hirshfeld_moment_muB": 0.76, "cell's_moment_muB": 0.82, "change_in_the_work_function_eV": -1.16, "atoms_around_the_adatom_A": "Hf 0.00 0.00 0.00; O -1.70 0.00 -0.98; O 0.85 1.47 -0.98; O 0.85 -1.47 -0.98; Ti -0.90 -1.55 -2.29; Ti 1.79 0.00 -2.29; Ti -0.90 1.55 -2.29; N 0.00 0.00 -3.40; O -1.72 2.98 -1.20; O -1.72 -2.98 -1.20; O 3.44 0.00 -1.20; Ti 1.72 -2.98 -2.16; Ti 1.72 2.98 -2.16; Ti -3.44 0.00 -2.16"}, "saddle of the hop": {"energy_over_the_lowest_site_eV": 1.225, "nearest_neighbours_A": "2 O at 1.95, 1 O at 2.11, 1 O at 2.47, 1 Ti at 2.52", "height_over_the_clean_slab's_outermost_atom_A": 1.19, "most_displaced_atom_of_the_slab": "O, by 0.64 Å", "adatom's_Bader_charge_e": 2.03, "adatom's_Hirshfeld_moment_muB": 0.57, "cell's_moment_muB": 0.55, "change_in_the_work_function_eV": -1.41, "adatom's_rough_share_of_the_motion_along_the_path": 0.42, "atoms_around_the_adatom_A": "Hf 0.00 0.00 0.00; O -0.25 -1.63 -1.05; O -0.25 1.63 -1.05; O 1.92 0.00 -0.87; O -2.31 0.00 -0.88; Ti 0.62 0.00 -2.44; Ti -2.06 1.51 -2.12; Ti -2.06 -1.51 -2.12; N -1.15 0.00 -3.39; Ti 0.58 -3.07 -2.15; Ti 0.58 3.07 -2.15; O 2.27 -2.99 -1.16; O 2.27 2.99 -1.16; N 1.46 -1.54 -3.40; N 1.46 1.54 -3.40; Ti 3.15 -1.51 -2.09; Ti 3.15 1.51 -2.09"}, "other site 1": {"energy_over_the_lowest_site_eV": 0.516, "nearest_neighbours_A": "3 O at 1.96, 1 Ti at 2.54", "height_over_the_clean_slab's_outermost_atom_A": 1.3, "most_displaced_atom_of_the_slab": "Ti, by 0.31 Å", "adatom's_Bader_charge_e": 1.96, "adatom's_Hirshfeld_moment_muB": 0.67, "cell's_moment_muB": 0.72, "change_in_the_work_function_eV": -1.41, "atoms_around_the_adatom_A": "Hf 0.00 0.00 0.00; O -0.83 -1.43 -1.06; O 1.65 0.00 -1.06; O -0.83 1.43 -1.06; Ti 0.00 0.00 -2.54; O 1.70 2.95 -1.26; O 1.70 -2.95 -1.26; O -3.41 0.00 -1.26; Ti 2.63 1.52 -2.25; Ti 2.63 -1.52 -2.25; Ti 0.00 -3.04 -2.25; Ti -2.63 -1.52 -2.25; Ti 0.00 3.04 -2.25; Ti -2.63 1.52 -2.25; N 0.88 1.52 -3.50; N 0.87 -1.52 -3.50; N -1.75 0.00 -3.50"}}, "clean_surface": {"work_function_eV": {"r²SCAN+rVV10": 5.64, "rev-vdW-DF2": 5.91, "RPBE": 5.61}, "top_layer's_d_band_centre_from_the_Fermi_level_eV": {"r²SCAN+rVV10": {"Ti": 0.68}}}, "free_atom": {"moment_muB": {"r²SCAN+rVV10": 2.0, "rev-vdW-DF2": 2.0, "RPBE": 2.0}}, "run_times": ["r²SCAN+rVV10 relaxation of a clean slab (108 atoms): 578 s on 16 vCPUs (AMD EPYC).", "search for sites and paths on the learned potential PET-MAD-S v1.6.0 (109 atoms): 247 s on 8 vCPUs (AMD EPYC).", "r²SCAN+rVV10 single points that steer the search in the DFT code, 3 runs (109 atoms): 20 to 24 s each on one H100.", "search for sites and paths on the learned potential PET-MAD-S v1.6.0, corrected to the DFT points so far, 3 runs (109 atoms): 131 to 361 s each on 8 vCPUs (AMD EPYC, Intel Xeon).", "r²SCAN+rVV10 points that settle a minimum, and its search for lower states, in the DFT code, 2 runs (109 atoms): 57 s each on one H100.", "r²SCAN+rVV10 points that settle a saddle, and its search for lower states, in the DFT code (109 atoms): 71 s on one H100.", "r²SCAN+rVV10 single point of a clean slab, with the search for lower states, in the DFT code (108 atoms): 621 s on 16 vCPUs (AMD EPYC).", "r²SCAN+rVV10 states of a free atom in the DFT code (1 atoms): 61 s on 8 vCPUs (AMD EPYC).", "rev-vdW-DF2 relaxation of a clean slab, 2 runs (108 atoms): 31 to 286 s each on 16 vCPUs (AMD EPYC).", "rev-vdW-DF2 single point of a clean slab, with the search for lower states, in the DFT code (108 atoms): 261 s on 16 vCPUs (AMD EPYC).", "rev-vdW-DF2 states of a free atom in the DFT code (1 atoms): 42 s on 8 vCPUs (AMD EPYC).", "rev-vdW-DF2 points that settle a minimum, and its search for lower states, in the DFT code (109 atoms): 63 s on one H100.", "rev-vdW-DF2 points that settle a saddle, and its search for lower states, in the DFT code (109 atoms): 64 s on one H100.", "RPBE relaxation of a clean slab, 2 runs (108 atoms): 24 to 261 s each on 16 vCPUs (AMD EPYC).", "RPBE single point of a clean slab, with the search for lower states, in the DFT code (108 atoms): 226 s on 16 vCPUs (AMD EPYC).", "RPBE states of a free atom in the DFT code (1 atoms): 24 s on 8 vCPUs (AMD EPYC).", "RPBE points that settle a minimum, and its search for lower states, in the DFT code (109 atoms): 38 s on one H100.", "RPBE points that settle a saddle, and its search for lower states, in the DFT code (109 atoms): 43 s on one H100."]}